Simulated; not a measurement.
{"formula": "Sc6PtCu2", "space_group": "Immm", "property": "Bader charges", "method": {"name": "r²SCAN, with Bader's analysis of the density", "program": "our DFT code", "known_error": "In our tests on over 100 crystals, our DFT code's and VASP's mean charges of an element differed by 0.01 e in the median, and by about 0.3 e at most, in perchlorates, where our DFT code's match a calculation with all the electrons."}, "notes": ["Sites are numbered by element in the order of the structure's list, and are given only where an element's atoms differ by 0.05 e or more.", "A Bader charge is not an oxidation state: in a salt it's usually smaller, and in an alloy it also counts how the atoms share the space.", "Our own script averages the atoms' charges, and gives any maximum of the density on a bond between two like atoms of a non-metal or metalloid to those atoms.", "Electrons between the atoms, as in an electride, count as an atom's unless the density has a maximum there.", "The values leave out spin–orbit coupling."], "caution": "The crystal's structure or ground state is in some doubt; see the notes after the results.", "values": {"mean_charges_e": {"Sc": 1.15, "Pt": -3.23, "Cu": -1.83}, "charges_of_unlike_sites_e": {"Sc1": 1.27, "Sc2": 1.29, "Sc3": 0.89, "Pt1": -3.0, "Pt2": -3.46, "Cu1": -1.76, "Cu2": -1.91}, "mean_basin_volumes_Å3": {"Sc": 14.9, "Pt": 38.3, "Cu": 24.6}}, "structure": {"cell": {"a": 8.805, "b": 8.896, "c": 9.038}, "sites": [["Sc", "8l", 0, 0.3272, 0.2825], ["Sc", "8m", 0.1802, 0, 0.2666], ["Sc", "8n", 0.1942, 0.2499, 0], ["Pt", "2a", 0, 0, 0], ["Pt", "2d", 0.5, 0, 0.5], ["Cu", "4e", 0.3598, 0, 0], ["Cu", "4h", 0, 0.1291, 0.5]], "relaxed_in": "r²SCAN", "starting_structure": "a calculated one from the Alexandria database"}, "ground_state": {"method": "r²SCAN", "program": "our DFT code", "energy_above_hull_meV_per_atom": 46, "magnetic_order": "ferromagnetic", "kind_of_order_is_decided_in_this_method": false}, "notes_on_the_results": {"notes": ["The remaining notes are on the crystal's structure and ground state.", "The magnetic order is undecided, since the lowest states are too close to rank with confidence. DFT often gives a metal weak moments that the real one lacks, so this one's may not be real."]}, "run_times": {"this_property": ["Our DFT code, r²SCAN single point with Bader charges (18 atoms, 256 k-points, spin-polarised): 85 s on 16 vCPUs (Intel Xeon)."]}}